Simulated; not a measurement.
{"formula": "Pd2In2Al", "space_group": "P-3m1", "property": "optical response and colour of a metal", "method": {"name": "r²SCAN", "program": "dft", "known_error": "In our tests on 21 metals, its reflectance near 633 nm missed the measured one by 4 percentage points in the median, but by 19 to 28 in copper, TiN and AuAl₂, and in an earlier test by 38 in VN."}, "notes": ["The spectrum is that of independent particles, without local fields or spin–orbit coupling. The free electrons' damping isn't calculated, but taken as 0.1 eV. The transitions between bands are smeared by 0.1 eV, and their lifetimes, which would smooth peaks and dips, are left out.", "A reflectance is a flat surface's at normal incidence, and the colour is that of its mirror reflection in daylight. They and ε are means over polarisations. The film is free-standing and has that mean ε, and the sunlight is AM1.5G. The sphere is far smaller than the wavelength, and a value for a range is a mean over photon energy.", "The lowest plasmon is taken as the first energy at which ε₁ rises through zero with an ε₂ under 2, or under 5 if that zero is sharp. The strongest peak of energy loss can lie far higher. Over 8 eV ε₁ often grazes zero, so the plasmon can be many eV wide, and another zero could have counted. Its energy hasn't been tested against measurement."], "structure": {"cell": {"a": 4.368, "c": 5.58}, "sites": [["Pd", "2d", "1/3", "2/3", 0.1386], ["In", "2d", "1/3", "2/3", 0.6437], ["Al", "1a", 0, 0, 0]], "relaxed_in": "r²SCAN", "starting_structure": "a calculated one from the Open Quantum Materials Database"}, "values": {"unscreened_plasma_energy_of_free_electrons_eV": 5.9, "least_unscreened_plasma_energy_over_polarisations_eV": 5.14, "polarisation_of_plasmon_and_onset": "across c", "lowest_plasmon_eV": 12.96, "interband_onset_eV": null, "reflectance_percent": {"450 nm": 51, "550 nm": 52, "633 nm": 52, "650 nm": 52}, "permittivity_at_633_nm": {"ε1": 0.62, "ε2": 18}, "interband_ε2": {"0.5 eV": 17, "0.75 eV": 16, "1 eV": 11, "1.25 eV": 13, "1.5 eV": 17, "2 eV": 17, "3 eV": 14, "5 eV": 7.5}, "colour_CIELAB": {"L*": 77, "a*": -1, "b*": 1, "C*": 1}, "sunlight_absorbed_by_an_opaque_piece_percent": 41, "daylight_through_a_10_nm_film_percent": 25, "width_of_hyperbolic_range_eV": 0.0, "absorption_of_a_small_sphere_in_water_um2_per_um3": {"400 to 700 nm": 16, "700 to 1350 nm": 7.5}, "mean_interband_ε2_from_800_to_2500_nm": 14}, "ground_state": {"method": "r²SCAN", "program": "dft", "energy_above_hull_meV_per_atom": 39, "magnetic_order": "none"}, "notes_on_the_results": {"notes": ["The free electrons' plasma energy is 5.90 eV (6.3 across c and 5.1 along c). The plasmon is given for light polarised across c, where the crystal conducts best. That polarisation's ε₁ first rises through zero at 1.57 eV, but with an ε₂ of 16 that is too damped to count as a plasmon. The lowest zero that is sharp, or has little loss, is the plasmon at 12.96 eV.", "Up to 8 eV, the mean ε₂ of the transitions between bands has a local peak of 18 at 1.8 eV. For light polarised across c, the ε₂ of the transitions between bands is already over 1 at 0.3 eV, the lowest energy that is looked at, so no onset is given. A clear window, in which it stays under 1 just above the plasmon, is looked for only where the plasmon lies under 5 eV.", "At 633 nm, by axis, ε is −1.1 + 18i across c and 4.0 + 19i along c. Depending on the polarisation, it reflects 53% across c and 49% along c, a contrast of 3 points by the unrounded values.", "The absorption of a small sphere of it in water has no strong, clear peak between 0.5 and 5 eV, but rises to 64 μm² per μm³ by 5 eV. The sphere's plasmon needs ε₁ near −3.5 and a small ε₂.", "From 1.65 eV to 2.58 eV, ε₁ is negative for one polarisation and positive for another, and that is the widest of several such stretches. But to count as hyperbolic it has to be larger in size than ε₂ in both, and no such range is 0.05 eV wide. Within that stretch it comes nearest at 2.37 eV, where ε is −2.3 + 15i across c and 3.4 + 22i along c."]}, "run_times": {"this_property": ["r²SCAN single point with independent-particle optics (5 atoms, 800 k-points, 72 bands, k·p interpolation between the k-points): 50 s on 4 vCPUs (AMD EPYC)."]}}